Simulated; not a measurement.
{"formula": "Y2WO6", "space_group": "P2_12_12_1", "property": "point defect", "of": {"defect": "O vacancy", "site": ["O", "4a", 0.0827, 0.8439, 0.0307]}, "method": {"name": "DD-RSH-CAM supercell at one k-point, with the atoms held where r²SCAN left them after a search in PBEsol, and corrected for its size", "program": "VASP 6.6.1, with our DFT code for the band gap and the permittivities, and pydefect 0.10.1 for the correction", "known_error": "Seven anion vacancies' levels were 0.2 eV from measured ones on average."}, "notes": ["Each charge's spin was chosen at a k-point that splits degenerate levels, and in PBEsol unless another came close there, so a higher one may be the true one.", "The remaining notes are on the crystal's structure and ground state.", "A real form can lie above another if it is made at high pressure or temperature. DFT can also misrank two forms, as r²SCAN puts rutile above anatase, and hcp Co above bcc.", "In a wide-gap oxide of Ti, V, Nb, Ta, Mo or W, the gap in r²SCAN is typically 0 to 15% below the measured edge of absorption, by our tests."], "caution": "Some of these results are doubtful; see the notes after them.", "structure": {"cell": {"a": 5.22, "b": 9.049, "c": 9.905}, "sites": [["Y", "4a", 0.0196, 0.103, 0.4656], ["Y", "4a", 0.0369, 0.2195, 0.8719], ["W", "4a", 0.0392, 0.495, 0.3471], ["O", "4a", 0.0827, 0.8439, 0.0307], ["O", "4a", 0.1749, 0.9528, 0.2965], ["O", "4a", 0.1831, 0.6374, 0.8194], ["O", "4a", 0.1932, 0.6392, 0.2365], ["O", "4a", 0.2307, 0.1129, 0.0679], ["O", "4a", 0.2525, 0.4102, 0.9936]], "relaxed_in": "r²SCAN", "starting_structure": "a measured one from the Crystallography Open Database"}, "values": {"host_band_gap_eV": 6.24, "stable_charges": [2, 0], "further_charges_may_be_stable": true, "transition_levels": [{"charges": "+2/0", "above_valence_band_eV": 4.74, "below_conduction_band_eV": 1.49}]}, "ground_state": {"method": "r²SCAN", "program": "our DFT code", "energy_above_hull_meV_per_atom": 16, "magnetic_order": "none"}, "notes_on_the_results": {"notes": ["Charges from +2 to 0 were calculated, in a supercell of 72 atoms whose images lie 10.4 Å apart. There, at one mean-value k-point, away from Γ, VASP relaxed eleven defect structures with PBEsol, and then, with r²SCAN, the best at each charge that the defect held. A relaxation stops, often at its first step in the second functional, once it is predicted to gain under 4 meV more in the first or 8 meV in the second, and that gain is counted. One that runs out of steps may have up to 50 meV left. The size correction (after Kumagai and Oba) uses a static permittivity of 16.9 to 19.6 by axis. Of three sites it is on the one that is lowest at a charge of +2, by 0.30 and 0.44 eV in PBEsol. Its other charges were started only there, and on another site its levels may differ. Of the six sites that O has, only three were calculated.", "VASP then ran DD-RSH-CAM on three of the defect's structures and on the perfect cell, with the atoms held. Those are the states that were stable in r²SCAN or might become so, and the hybrid hasn't tested any other charge. The valence-band top is the perfect cell's highest level, moved by r²SCAN's step from its k-point to the true top, and the gap of 6.2 eV is DD-RSH-CAM's by our DFT code. These values leave out spin–orbit coupling, which narrows the ground state's gap by 0.08 eV. DD-RSH-CAM's share of exact exchange falls from 100% at short range to 23% at long range, which is the inverse of the crystal's electronic permittivity, and is half way between at 0.3 Å. Where a band edge is made of d levels whose shell isn't full, DD-RSH-CAM's gap can be far too wide: by 1 to 3 eV in the monoxides from MnO to NiO (Liu et al., 2020, J. Phys.: Condens. Matter 32, 015502). In our tests it is 0.7 eV too wide in TiO₂, whose shell is empty, and in LiCoO₂, whose cobalt has no moment, it is 6.5 eV where HSE06 gives 4.2.", "As the Fermi level rises through the gap, the defect's charge goes from +2 to 0. (+2/0) lies 4.74 eV above the valence-band top and 1.49 eV below the conduction-band bottom. It takes more than one electron at once (negative U), and there the charge +1 lies 0.16 eV higher. No negative state was found to be stable in the gap.", "Counting from the valence-band top, the study from r²SCAN's energies, in HSE06's gap of 5.0 eV, has (+2/+1) at 3.96 eV; (+1/0) at 3.97 eV. That puts (+2/+1) 1.02 eV and (+1/0) 1.02 eV below HSE06's conduction-band bottom.", "At a charge of +2, its nearest W (at first 1.93 Å away) moves about 0.15 Å outwards, and its 2 nearest Y (at first 2.24 Å away) move about 0.15 Å outwards. At a charge of 0, with two unpaired electrons and 68% of the atoms' spin on one W, its nearest W (at first 1.93 Å away) moves by under 0.05 Å on average, and its 2 nearest Y (at first 2.24 Å away) move by under 0.05 Å on average.", "At a charge of +1, DD-RSH-CAM leaves a force of 1.3 eV/Å, net of any in the perfect cell, on an atom of a localised state that misses being stable by 0.16 eV, so that state might gain up to some tenths of an eV by relaxing.", "No run was made at a negative charge, since the search stops where PBEsol shows no level of the defect's own for more electrons, so such a state isn't ruled out.", "The remaining notes are on the crystal's structure and ground state.", "The crystal lies 16 meV per atom above another structure of this formula, one from the Materials Project in space group P2/c."]}, "run_times": {"this_property": ["Our DFT code, r²SCAN DFPT permittivity and Born charges with their ground state (36 atoms, 24 k-points, further k-points of its own for the field's response): 25 s on 16 vCPUs (AMD EPYC).", "Our DFT code, RPA@r²SCAN dielectric matrix at one q-point with its ground state (36 atoms, 2 k-points, 1,952 empty bands, 150 eV screening cutoff): 1.9 min on 16 vCPUs (AMD EPYC).", "Our DFT code, DD-RSH-CAM single point (36 atoms, 12 k-points): 1.9 min on 16 vCPUs (AMD EPYC).", "Our DFT code, DD-RSH-CAM's screened stand-in single point with band energies (36 atoms, 12 k-points, bands at 3 k-points): 4.7 min on 16 vCPUs (AMD EPYC).", "Our DFT code, r²SCAN single point (36 atoms, 24 k-points): 27 s on 4 vCPUs (AMD EPYC).", "Our DFT code, HSE06 single point with band energies (36 atoms, 12 k-points, bands at 3 k-points): 3.7 min on 16 vCPUs (AMD EPYC).", "Our DFT code, r²SCAN single point with band energies (36 atoms, 54 k-points, bands at 4 k-points): 15 s on 16 vCPUs (AMD EPYC).", "Our DFT code, r²SCAN DFPT Γ-point phonons, permittivity and Born charges with their ground state (36 atoms, 24 k-points, further k-points of its own for the field's response): 2.8 min on 16 vCPUs (AMD EPYC).", "pydefect, finite-size charge corrections, 10 runs: 2 s each on 4 vCPUs (AMD EPYC), summing to 20 s.", "Its runs, timed or not, include those on the perfect crystal, and the semilocal search for the defect's structures."]}}